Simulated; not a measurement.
{"formula": "Sc2Cr4Si5", "space_group": "Ibam", "property": "pair of antisites", "of": {"defect": "Cr and Sc on each other's sites", "charge": 0}, "method": {"name": "r²SCAN supercell, relaxed in a fixed cell", "program": "dft", "known_error": "It wasn't checked against measurement; in our tests larger cells changed it by up to 0.52 eV, and may change it by more where the two atoms aren't neighbours or leave their sites."}, "notes": ["Two nearby atoms of unlike elements, from among Cr, Sc and Si, were exchanged in an antiferromagnetic supercell of 110 atoms that repeats every 11.6 Å, and all atoms were relaxed in the fixed cell.", "An element's sites are numbered in the order in which the structure lists them.", "The remaining notes are on the crystal's structure and ground state.", "r²SCAN puts the magnetic metals Cr, Fe and Co too low in energy beside many of their compounds, so one that has been made can seem unstable, most of all where that element is among its competing phases.", "r²SCAN can give a metal moments that are too large, or that the real one lacks, and can choose the wrong order."], "caution": "Some of these results are doubtful; see the notes after them.", "values": {"energy_to_exchange_two_nearby_atoms_eV": 1.54}, "structure": {"cell": {"a": 7.591, "b": 16.163, "c": 4.931}, "sites": [["Sc", "8j", 0.12, 0.1417, 0], ["Cr", "8g", 0, 0.309, 0.25], ["Cr", "8j", 0.2448, 0.4382, 0], ["Si", "4a", 0, 0, 0.25], ["Si", "8j", 0.0773, 0.5632, 0], ["Si", "8j", 0.2043, 0.7905, 0]], "relaxed_in": "r²SCAN", "starting_structure": "a calculated one from the Materials Project"}, "ground_state": {"method": "r²SCAN", "program": "dft", "energy_above_hull_meV_per_atom": 3, "magnetic_order": "antiferromagnetic"}, "notes_on_the_results": {"notes": ["Those differ slightly, which adds to the error of any difference between the runs, and can by itself fail a check.", "The cheapest pair is Cr2–Sc (2.98 Å), whose exchange takes 1.54 eV.", "The mean distance to the atoms that were nearest to each site goes from 2.45 to 2.56 Å with Sc on Cr2's site (5 Si) and from 2.73 to 2.68 Å with Cr on Sc's site (7 Si, which end at 2.55 to 2.88 Å).", "The exchanged atoms' moments: Cr +2.9 μB, against +1.4 on its own site. Each is counted in a sphere whose size follows the atom's shortest bond, so part of a change can come from that. It has a net moment of 4.85 μB.", "A learned potential (PET-OMat) gave DFT its first guesses, and found no other low minimum by pushing the atoms around this pair, leaving aside any in which it goes back. Also relaxed: Cr2–Sc (3.13 Å), 0.03 eV higher; Cr2–Sc (2.96 Å), 0.05 eV higher; Cr1–Sc (3.11 Å), 0.15 eV higher; Cr1–Sc (3.25 Å), 0.18 eV higher; Cr1–Sc (3.22 Å), 0.19 eV higher; Cr1–Si2 (2.47 Å), 0.77 eV higher; Cr1–Si3 (2.54 Å), 0.91 eV higher; Cr1–Si3 (2.56 Å), 1.12 eV higher. Part of that comparison is only on the relaxation's coarser k-points. Further pairs were relaxed only with that potential, which puts Cr1–Si1 (5.00 Å), Cr1–Si1 (5.57 Å), Cr1–Si1 (5.48 Å) and 13 more higher, though it can misrank them, but can't rule out Cr1–Si3 (2.57 Å) and Cr1–Si3 (2.59 Å).", "The remaining notes are on the crystal's structure and ground state.", "In its magnetic order, a distortion shifts atoms by up to 0.01 Å, which is averaged out in the structure that is given."]}, "run_times": {"this_property": ["The learned potential PET-OMat, relaxations of a supercell with an antisite pair (110 atoms, 27 defect positions): 89 s on 16 vCPUs (AMD EPYC).", "r²SCAN relaxation in a fixed cell, 8 runs (110 atoms, 12 k-points, spin-polarised): from 3.2 min (5 steps) to 12 min (8 steps) on 16 vCPUs (AMD EPYC), summing to 66 min.", "r²SCAN single point, 23 runs (spin-polarised): from 19 s (22 atoms, 60 k-points) to 8.9 min (110 atoms, 12 k-points) on 16 vCPUs, summing to 94 min.", "r²SCAN single point, 3 runs (110 atoms, 100 k-points, spin-polarised): 10 to 12 min each on 32 vCPUs (AMD EPYC), summing to 34 min.", "r²SCAN relaxation in a fixed cell, with its SCF unconverged (110 atoms, 12 k-points, spin-polarised): 67 min on 16 vCPUs (AMD EPYC).", "r²SCAN relaxation in a fixed cell (110 atoms, 12 k-points, spin-polarised, 7 steps): 4.4 h on 32 vCPUs (Intel Xeon).", "r²SCAN relaxation in a fixed cell (110 atoms, 12 k-points, spin-polarised, 10 steps): 3.5 h on 16 vCPUs (AMD EPYC).", "Together these used 276 vCPU-hours.", "Its runs, timed or not, include those on the perfect crystal."]}}